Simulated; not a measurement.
{"formula": "Sr11Cd6Sb12", "space_group": "C2/m", "property": "effective masses", "method": {"name": "r²SCAN+rVV10 without spin–orbit coupling or phonons, as the bare bands' conductivity masses, averaged over each edge's carriers at 300 K", "program": "The DFT code and BoltzTraP2 26.3.1", "known_error": "In our tests against HSE06 with spin–orbit coupling, r²SCAN's mean masses were 8% off for the electrons of 12 semiconductors and 13% off for the holes of nine, which were mostly too light."}, "notes": ["A carrier's mass is the harmonic mean over directions.", "The distance to the next band is the least at one k-point, among the states within 0.1 eV of the edge.", "Spin–orbit coupling on its heavy atoms can change the masses markedly.", "Coordinates of k are in the reciprocal axes of the conventional cell.", "The remaining notes are on the crystal's structure and ground state.", "Without spin–orbit coupling, a narrow gap in r²SCAN+rVV10 of a compound of Sb, Te, Hg or Tl can be too wide as well as too narrow.", "With spin–orbit coupling a gap in r²SCAN+rVV10 is usually too narrow, so it needn't be nearer the real one than the gap without."], "caution": "The crystal's structure or ground state is in some doubt; see the notes after the results.", "values": {"electron_mass_mₑ": 0.5, "electron_masses_by_direction_mₑ": {"along a": 0.3, "along b": 0.4, "normal to the ab plane": 5.2}, "electron_density_of_states_mass_mₑ": 1.0, "effective_density_of_conduction_states_at_300_K_per_cm3": 2.6e+19, "conduction_bottom_at": "zone-boundary point k = (1, 0, −0.5)", "distance_to_the_next_conduction_band_eV": 0.01, "hole_mass_mₑ": 0.3, "hole_masses_by_direction_mₑ": {"along b": 0.13, "at 24° from the normal to the ab plane": 0.62, "at 6° from [10−1]": 1.8}, "hole_density_of_states_mass_mₑ": 0.47, "effective_density_of_valence_states_at_300_K_per_cm3": 8.1e+18, "valence_top_at": "Γ", "distance_to_the_next_valence_band_eV": 0.07}, "structure": {"cell": {"a": 32.944, "b": 4.776, "c": 12.617, "beta": 109.83}, "sites": [["Sr", "2a", 0, 0, 0], ["Sr", "4i", 0.0189, 0, 0.681], ["Sr", "4i", 0.1138, 0, 0.5062], ["Sr", "4i", 0.1261, 0, 0.0163], ["Sr", "4i", 0.2, 0, 0.343], ["Sr", "4i", 0.2785, 0, 0.1328], ["Cd", "4i", 0.2188, 0, 0.6677], ["Cd", "4i", 0.3998, 0, 0.255], ["Cd", "4i", 0.4527, 0, 0.7547], ["Sb", "4i", 0.0894, 0, 0.2329], ["Sb", "4i", 0.1495, 0, 0.7833], ["Sb", "4i", 0.2951, 0, 0.8646], ["Sb", "4i", 0.3088, 0, 0.4685], ["Sb", "4i", 0.4536, 0, 0.1161], ["Sb", "4i", 0.457, 0, 0.499]], "relaxed_in": "r²SCAN+rVV10", "starting_structure": "a measured one from the Crystallography Open Database"}, "ground_state": {"method": "r²SCAN+rVV10", "program": "dft", "energy_above_hull_meV_per_atom": 0, "magnetic_order": "none"}, "notes_on_the_results": {"notes": ["The remaining notes are on the crystal's structure and ground state.", "The ground state's band edges weren't searched for again with spin–orbit coupling, so its gap with that may be too wide."]}, "run_times": {"this_property": ["r²SCAN+rVV10 single point with band energies, 6 runs (29 atoms, 40 k-points): from 36 s (bands at 20 k-points) to 2.7 min (bands at 320 k-points) on 16 vCPUs (AMD EPYC), summing to 11 min.", "BoltzTraP2, band interpolation and Boltzmann transport (29 atoms, 8 bands, 561 irreducible k-points): 8 s on 4 vCPUs (AMD EPYC).", "Together these used 2.9 vCPU-hours."]}}